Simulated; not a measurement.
{"formula": "BaSrTeSe", "space_group": "R3m", "property": "lattice thermal conductivity", "of": {"temperature_K": 600}, "method": {"name": "the phonons' Boltzmann equation with three-phonon, four-phonon and isotope scattering, and wave-like tunnelling between branches, on forces from r²SCAN+rVV10", "program": "The DFT code, phono3py 4.13 and FourPhonon 1.3, with our own scripts for the force constants", "known_error": "In our test of r²SCAN near 300 K on 44 crystals that are bonded in three dimensions, it lay typically 13% above single crystals' measured values and 50% above polycrystals', and one in ten was off by a factor of 2."}, "notes": ["Ba and Sr are ordered here on sites with like surroundings, over which a real sample may mix them at random. The conductivity is the ordered model's. Scattering by disorder is left out, so the disordered alloy's may be several times lower, above all where it mixes unlike masses.", "The conductivity is a mean over directions, for the perfect lattice as it is at 0 K, whether or not that survives to this temperature.", "The force constants were fitted to the forces in 150 randomly displaced supercells, with Born charges found by perturbation theory with r²SCAN.", "The strongest bonds set the cubic forces' share, which says little of a loosely held atom.", "The carriers' medians are weighted by the heat that each mode carries, and that of the free path needn't be the product of the other two. These medians follow whichever modes still carry the heat, so more scattering can raise them.", "Branches are counted from the lowest at each wavevector.", "The phonons' mesh has 3,249 wavevectors, and a listed mode's share of the heat is that of all its equivalent wavevectors together. The modes nearest Γ also stand for the longer waves that the mesh misses, so their shares, and those of the lowest frequencies, depend on the mesh. The four-phonon rates are sampled at random, so the lifetime and share of a mode that is scattered mostly that way can be far off.", "Tunnelling between branches is in the conductivity, and is left out of the shares of the heat and of the medians.", "Wavevectors q are in the reciprocal axes of the conventional cell.", "The values leave out spin–orbit coupling.", "The remaining notes are on the crystal's structure and ground state.", "The gap in r²SCAN+rVV10 is typically 20 to 30% too narrow, by our tests.", "With spin–orbit coupling a gap in r²SCAN+rVV10 is usually too narrow, so it needn't be nearer the real one than the gap without."], "values": {"conductivity_W_per_m_K": 2.4, "conductivity_by_axis_W_per_m_K": {"a": 2.3, "b": 2.3, "c": 2.6}, "isotopically_pure_conductivity_W_per_m_K": 2.4, "conductivity_in_100_nm_grains_W_per_m_K": 1.9, "conductivity_by_axis_within_one_100_nm_grain_W_per_m_K": {"a": 1.9, "b": 1.9, "c": 2.0}, "frequency_below_which_heat_is_carried_in_100_nm_grains_cm-1": {"50%": 55, "90%": 97}, "percent_of_heat_by_the_lowest_three_branches_in_100_nm_grains": 69, "lattice_thermal_diffusivity_mm2_per_s": 2.1, "isochoric_heat_capacity_MJ_per_m3_K": 1.13, "heat_carriers": {"median_free_path_nm": 13, "median_speed_km_per_s": 1.8, "median_lifetime_ps": 6.5, "percent_of_heat_capacity_that_carries_half_the_heat": 4.9}, "frequency_below_which_heat_is_carried_cm-1": {"50%": 49, "90%": 95}, "percent_of_heat_by_frequency_cm-1": {"0 to 20": 12, "20 to 40": 25, "40 to 60": 28, "60 to 80": 14, "80 to 100": 13, "100 to 120": 3, "over 120": 4}, "percent_of_heat_by_branch": {"1": 32, "2": 24, "3": 18, "4": 7, "5": 10, "6": 3, "7 to 12": 6}, "modes_that_carry_the_most_heat": [{"branch": 1, "at": "q = (1/19, 1/19, 0)", "equivalent_wavevectors": 6, "frequency_cm-1": 13, "speed_km_per_s": 1.8, "lifetime_ps": 150, "percent_of_heat": 1.5}, {"branch": 1, "at": "q = (0, 1/19, 1/3)", "equivalent_wavevectors": 6, "frequency_cm-1": 12, "speed_km_per_s": 1.9, "lifetime_ps": 93, "percent_of_heat": 1.4}, {"branch": 1, "at": "q = (1/19, 1/19, 2/3)", "equivalent_wavevectors": 12, "frequency_cm-1": 22, "speed_km_per_s": 1.7, "lifetime_ps": 77, "percent_of_heat": 1.2}, {"branch": 2, "at": "q = (1/19, 0, 1/3)", "equivalent_wavevectors": 6, "frequency_cm-1": 12, "speed_km_per_s": 2.1, "lifetime_ps": 66, "percent_of_heat": 1.1}, {"branch": 1, "at": "q = (1/19, 0, 1/3)", "equivalent_wavevectors": 6, "frequency_cm-1": 12, "speed_km_per_s": 1.9, "lifetime_ps": 80, "percent_of_heat": 1.1}, {"branch": 3, "at": "q = (1/19, 0, 0)", "equivalent_wavevectors": 6, "frequency_cm-1": 16, "speed_km_per_s": 4.0, "lifetime_ps": 17, "percent_of_heat": 1.1}, {"branch": 3, "at": "q = (0, 0, 1/3)", "equivalent_wavevectors": 2, "frequency_cm-1": 17, "speed_km_per_s": 3.5, "lifetime_ps": 51, "percent_of_heat": 1.1}, {"branch": 3, "at": "q = (0, 1/19, 1/3)", "equivalent_wavevectors": 6, "frequency_cm-1": 24, "speed_km_per_s": 3.6, "lifetime_ps": 16, "percent_of_heat": 0.8}], "heat_capacity_weighted_anharmonic_linewidth_percent_of_frequency": 2.6, "that_linewidth_without_four_phonon_scattering_percent": 1.3, "cubic_forces_at_classical_thermal_displacements_percent_of_harmonic": 27, "four_phonon_percent_of_heat_carrying_phonons_scattering": 20, "tunnelling_percent_of_conductivity": 5}, "structure": {"cell": {"a": 4.682, "c": 23.055}, "sites": [["Ba", "3a", 0, 0, 0], ["Sr", "3a", 0, 0, 0.49], ["Te", "3a", 0, 0, 0.2403], ["Se", "3a", 0, 0, 0.749]], "relaxed_in": "r²SCAN+rVV10", "starting_structure": "a calculated one from the Alexandria database"}, "ground_state": {"method": "r²SCAN+rVV10", "program": "dft", "energy_above_hull_meV_per_atom": 39, "magnetic_order": "none"}, "notes_on_the_results": {"notes": ["The conductivity would be 38% higher without four-phonon scattering, and 3% lower in the relaxation-time approximation.", "Our own correction for the longest sound waves, which phono3py's mesh samples poorly, gives 4% of the conductivity.", "The grains' walls are taken to scatter every phonon. The conductivity in grains includes 0.11 W/(m K) of tunnelling, which was calculated again with the walls' scattering added to the modes' widths. The values by axis within one grain include tunnelling.", "Tunnelling isn't calculated again for the mean values without four-phonon scattering and with one isotope of each element, but is held at 0.11 W/(m K).", "By the fitted force constants, the lowest optical mode at Γ is 83 cm⁻¹, moving the atoms mostly perpendicular to c, with 59% of its kinetic energy on Ba, 28% on Sr and 12% on Te; and the lowest mode of the waves that double the cell, at q = (0, 0, 3/2), is 48 cm⁻¹, moving the atoms mostly perpendicular to c, with 54% of its kinetic energy on Ba and 37% on Te. A mode can be low because its atoms are heavy, so these shares needn't show which atom is held most loosely.", "A separate calculation of its harmonic spectrum, by frozen waves, found no imaginary mode at its own wavevectors."]}, "run_times": {"this_property": ["Drawing of randomly displaced supercells: 1 s on 4 vCPUs (Intel Xeon).", "r²SCAN+rVV10 single point, 102 runs: from 12 s (16 atoms, 2×2×2 k-mesh) to 72 s (24 atoms, 2×2×2 k-mesh) on 4 vCPUs (Intel Xeon), summing to 50 min.", "r²SCAN+rVV10 single point, 52 runs: from 6 s (32 atoms, 2×2×2 k-mesh) to 32 s (32 atoms, 18 k-points) on 16 vCPUs, summing to 13 min.", "r²SCAN DFPT permittivity and Born charges with their ground state (4 atoms, 108 k-points, further k-points of its own for the field's response): 67 s on 4 vCPUs (Intel Xeon).", "phono3py and FourPhonon, phonon Boltzmann transport with three-phonon scattering and randomly sampled four-phonon processes, after a fit of force constants to given forces (4 atoms, 3,249 three-phonon q-points): 2.5 min on 16 vCPUs (AMD EPYC).", "Together these used 7.5 vCPU-hours."]}}